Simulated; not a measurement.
{"formula": "Nb2InC", "space_group": "R-3m", "property": "orbital make-up of the electronic states", "method": {"name": "r²SCAN, with Löwdin's projections of the states", "program": "our DFT code", "known_error": "In our tests on 61 crystals, our DFT code and VASP agreed within 0.05 eV on a centre and 1 point on a share nine times in ten, but another choice of orbitals often changes a share by 10 to 60% of itself, and typically moves a centre by 0.1 eV, or by 0.3 for an early metal's d and 0.7 for a metal's p."}, "notes": ["Our DFT code projects the states on free atoms' orbitals, made orthogonal by Löwdin's method, and our own script averages over energy, so counts and shares are approximate.", "A shell's centre is the mean energy of the middle 80% of its filled states, over all its element's atoms, and its marks are the means around their 10% and 90% points. Its count includes its share of the bonds, so a formally empty shell has one too.", "Energies are from the Fermi level, and states are counted down to −17 eV. A shell may have gaps between its marks, so its centre is a mean and needn't be a level. Weight in a distant band can pull a mark far out, and the centre too.", "Densities of states are of both spins, and are converged to about 5%, except beside narrow peaks and in dips. Those at the Fermi level are averaged over about 0.1 eV, so beside a steep edge they take in its tail.", "The rest of the states lies in shells that aren't named, such as most elements' outer s, or in no orbital, as between the atoms. Most metals' empty p shells aren't projected on, so their neighbours' counts and shares take in part of that weight.", "These states are calculated without spin–orbit coupling, which would split In 5p."], "caution": "The crystal's structure or ground state is in some doubt; see the notes after the results.", "values": {"filled_shells": {"Nb 4d": {"electrons_per_atom": 4.1, "centre_eV": -3.17, "lower_mark_eV": null, "upper_mark_eV": -0.6}, "In 5s": {"electrons_per_atom": 1.1, "centre_eV": -6.08, "lower_mark_eV": -8.9, "upper_mark_eV": -2.9}, "In 5p": {"electrons_per_atom": 2.2, "centre_eV": -3.33, "lower_mark_eV": -7.5, "upper_mark_eV": -1.2}, "C 2p": {"electrons_per_atom": 3.1, "centre_eV": -4.8, "lower_mark_eV": -6.0, "upper_mark_eV": -3.5}}, "states_at_the_fermi_level_per_eV_per_atom": 0.45, "mean_states_per_eV_per_atom_in_ranges_from_the_fermi_level": {"−1.5 to 0 eV": 0.42, "−0.3 to 0 eV": 0.46, "0 to 0.3 eV": 0.48, "0 to 1.5 eV": 0.65}, "shares_at_the_fermi_level_percent": {"Nb 4d": 76, "In 5p": 10, "C 2p": 5, "In 5s": 5, "the rest": 4}, "states_at_the_fermi_level_per_eV_per_atom_of_its_element": {"Nb 4d": 0.69, "In 5s": 0.087, "In 5p": 0.18, "C 2p": 0.093}}, "structure": {"cell": {"a": 3.189, "c": 21.741}, "sites": [["Nb", "6c", 0, 0, 0.2208], ["In", "3a", 0, 0, 0], ["C", "3b", 0, 0, 0.5]], "relaxed_in": "r²SCAN", "starting_structure": "a calculated one from the Alexandria database"}, "ground_state": {"method": "r²SCAN", "program": "our DFT code", "energy_above_hull_meV_per_atom": 56, "magnetic_order": "none"}, "notes_on_the_results": {"notes": ["Part of Nb 4d lies far down, among the s bands, which pull its lower mark down to −7.7 eV, so that isn't given as a value.", "Within 1.5 eV of the Fermi level the density of states, per eV and atom and averaged over about 0.1 eV, is highest (1.08) at +0.80 eV. It stays above half of that from +0.23 to +1.13 eV. Within 1.5 eV of the Fermi level it is lowest (0.28) at −0.55 eV.", "The remaining notes are on the crystal's structure and ground state.", "The crystal lies 56 meV per atom above another structure of this formula, one from the Materials Project in space group P6_3/mmc."]}, "run_times": {"this_property": ["Our DFT code, r²SCAN single point with density of states (4 atoms, 13×13×13 k-mesh, 24×24×24 k-mesh for the density of states): 22 s on 16 vCPUs (Intel Xeon)."]}}